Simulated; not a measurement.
{"formula": "AcCuSbH", "space_group": "P3m1", "property": "refractive index and optical absorption", "method": {"name": "r²SCAN by independent particles, moved to HSE06's gap, without excitons, local fields, phonons or spin–orbit coupling", "program": "dft", "known_error": "In our tests on 54 crystals with direct gaps over 1.2 eV, it missed the refractive index measured below the gap by 3% on average, while Abbe numbers were about a quarter too high, and absorption near the edge was often only half the measured."}, "notes": ["The onsets share the error of HSE06's gap. In our tests on 80 compounds of Cu or Ag, HSE06 missed the measured gap by 0.35 eV on average, and was usually too narrow.", "The remaining notes are on the crystal's structure and ground state.", "With spin–orbit coupling a gap in r²SCAN is usually too narrow, so it needn't be nearer the real one than the gap without."], "caution": "Some of these results are doubtful; see the notes after them.", "values": {"refractive_index_at_long_wavelengths": 3.65, "electronic_permittivity": 13.3, "refractive_index_at_589_nm": 5.79, "refractive_index_at_589_nm_by_polarisation": {"across c": 5.47, "along c": 6.39}, "birefringence_at_long_wavelengths": 0.079, "birefringence_at_589_nm": 0.923, "abbe_number": null, "onset_of_direct_absorption_at_1_per_μm_eV": 1.71, "onset_above_band_gap_eV": 0.89, "onset_of_direct_absorption_at_10_per_μm_eV": 2.01, "direct_absorption_at_589_nm_per_μm": 29, "efficiency_of_an_ideal_solar_cell_0.5_μm_thick_by_direct_absorption_percent": 10.4}, "structure": {"cell": {"a": 4.474, "c": 4.742}, "sites": [["Ac", "1a", 0, 0, 0], ["Cu", "1b", "1/3", "2/3", 0.4158], ["Sb", "1c", "2/3", "1/3", 0.5229], ["H", "1b", "1/3", "2/3", 0.0643]], "relaxed_in": "r²SCAN", "starting_structure": "a calculated one from the Alexandria database"}, "ground_state": {"method": "r²SCAN", "program": "dft", "energy_above_hull_meV_per_atom": 0, "magnetic_order": "none"}, "notes_on_the_results": {"notes": ["Every transition is moved up by 0.39 eV, which makes the least direct gap 1.71 eV, as in HSE06. The band gap in HSE06 is 0.82 eV, and without phonons nothing is absorbed between the two.", "The transition across r²SCAN's least direct gap, at Γ, is allowed: its Kane energy 2|p|²/m is 5.04 eV, as a mean over polarisations (6.9 across c and 1.2 along c). That is summed over the 3 transitions within about 0.03 eV of the lowest.", "The polarisations' onsets lie close together: their spread, from where one reaches 1 per μm to where all do, is 0.03 eV.", "Up to 9 eV, the mean ε₂, smoothed by 0.1 eV, has a peak of 20 at 2.3 eV.", "Light of 589 nm lies above the direct gap, so the index there is the real part of a complex one, which we haven't tested and which can change fast with the wavelength. The mean index doesn't rise from 656 nm to 486, where it is 4.92 and 4.17, so it has no Abbe number.", "Sunlight (AM1.5G) offers 53.2 mA/cm² above the band gap of 0.82 eV, of which a film 500 nm thick on a mirror, with no reflection at its front, absorbs 22.0 by direct transitions. With only the radiative loss of a perfect absorber with that gap, a film's efficiency would be 10.4%. With so indirect a gap a real film also absorbs with a phonon's help, as silicon does, and could be far more efficient.", "Spin–orbit coupling, which is left out, narrows the least direct gap by 0.22 eV, and may move the onsets by as much.", "The remaining notes are on the crystal's structure and ground state.", "Without spin–orbit coupling, a narrow gap in r²SCAN of a compound of Sb, Te, Hg or Tl can be too wide as well as too narrow."]}, "run_times": {"this_property": ["HSE06 single point with band energies (4 atoms, 180 k-points, bands at 4 k-points): 17 s on 16 vCPUs (AMD EPYC).", "HSE06 single point (4 atoms, 180 k-points): 14 s on 16 vCPUs (AMD EPYC).", "r²SCAN single point with independent-particle optics, 2 runs (4 atoms, 486 k-points): 13 s (1 k-point for the optics, 19 empty bands) and 5.3 min (29 empty bands, k·p interpolation between the k-points) on 4 vCPUs (AMD EPYC).", "Together these used 30 vCPU-minutes."]}}